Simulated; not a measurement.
{"formula": "CoPdBr4", "space_group": "C2/c", "property": "band gap", "method": {"name": "HSE06, without phonons or spin–orbit coupling", "program": "dft", "known_error": "In our tests on 44 magnetic insulators of 3d metals, HSE06 missed the measured gap, mostly an edge of absorption, by 0.7 eV on average, and was usually too wide."}, "notes": ["Whether the gap is direct is judged in the zone of the magnetic cell, which is twice as large as the crystal's primitive cell and folds its bands.", "The remaining notes are on the crystal's structure and ground state.", "r²SCAN+U+rVV10 can choose the wrong magnetic order, or give one to a crystal that really has none."], "structure": {"cell": {"a": 7.139, "b": 14.398, "c": 6.979, "beta": 119.56}, "sites": [["Co", "4e", 0, 0.063, 0.25], ["Pd", "4e", 0, 0.5592, 0.25], ["Br", "8f", 0.2331, 0.0617, 0.6963], ["Br", "8f", 0.2483, 0.1796, 0.226]], "relaxed_in": "r²SCAN+U+rVV10 (U = 2.3 eV on Co)", "starting_structure": "a calculated one from the Alexandria database"}, "values": {"band_gap_eV": 2.3, "gap_type": "indirect", "least_direct_gap_eV": 2.34, "sizes_of_the_largest_moments_within_atomic_spheres_μB": {"Co": 2.66}}, "ground_state": {"method": "r²SCAN+U+rVV10", "program": "dft", "energy_above_hull_meV_per_atom": 36, "band_gap_eV": 1.19, "magnetic_order": "antiferromagnetic"}, "run_times": {"this_property": ["HSE06 single point with band energies (24 atoms, 18 k-points, bands at 10 k-points, spin-polarised): 2.7 min on 32 vCPUs (Intel Xeon)."]}}